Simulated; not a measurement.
{"material": "amorphous SiO₂/largely crystalline HfO₂ with an oxide layer of 75% Sn and 25% Ge", "family": "dipole layers between amorphous silica and largely crystalline hafnia", "design": {"dopant": "Sn", "codopant": "Ge", "share": 25}, "added_cations_1e14_per_cm2": {"Ge": 1.81, "Sn": 5.44}, "method": "Learned potentials made this structure. NEP89 quenched the two films, and PET-MAD relaxed them, and then, with every mass set to 25 u, melted the middle of the stack at 5000 K, held it at 3200 K for 4.5 ps, cooled it to 1400 K in 9 ps and then to 100 K, and relaxed it. r²SCAN at 500 eV (PAW, Γ point, dipole correction) then relaxed it for up to 12 steps, towards 0.12 eV/Å. Atoms tagged 0 stayed where the potentials put them, and those tagged 2 moved as one body. The undoped stacks' and crystalline oxides' values were calculated beforehand in the DFT code, with the same PAW files. A threshold shift is the vacuum step of a blank, which is the same stack with a layer of HfO₂, less this stack's.", "check_against_measurements": "This method missed its check: for six elements, differences between mean shifts were 0.32 V off, where 0.25 was allowed and predicting no change gives 0.44. That supports a large change's direction, and not its size. The other quantities are unchecked. No measured shift was compared for Ge. No measured shift was compared for Sn.", "limits": "There is no silicon channel, gate metal or fixed charge, and the layer was put at the interface by hand. The potentials have no explicit long-range electrostatics. PET-MAD's energies favour large dipoles more than r²SCAN's do, so it probably exaggerates differences between layers. The slab's free faces can set its gap. The melt's height is fixed by an assumed volume for each oxide, which the added thickness mostly repeats.", "note": "This is one small glass. Its step scatters from glass to glass by 0.6 to 1.2 V, depending on the layer, so only the mean of many is a prediction. A state's shares are as the DFT code divides it among the atoms, and another division would give other shares.", "zero_of_the_shifts": "The blank only adds HfO₂ to HfO₂, which should shift nothing, yet its vacuum step lies 0.26 ± 0.05 V from that of the stack with no layer, for an unknown cause. So the zero of these shifts is unsure by about that much, and those from the blank were mostly more negative than the measured ones.", "threshold_shift_of_all_cells_V": {"mean": 0.03, "standard_error": 0.074, "cells": 123, "mean_from_the_stack_with_no_layer": 0.295}, "r2SCAN": {"vacuum_step_hafnia_less_silica_eV": -1.862, "slab_gap_eV": 2.533, "highest_filled_state_shares": {"O": 0.94, "Si": 0.01, "Hf": 0.03, "Ge": 0.0, "Sn": 0.02}, "lowest_empty_state_shares": {"O": 0.58, "Si": 0.01, "Hf": 0.05, "Ge": 0.04, "Sn": 0.32}, "threshold_shift_V": 0.473, "largest_force_left_eV_per_angstrom": 0.105, "dopants": {"Ge": {"effective_coordination_number": 4.29, "oxygen_bond_angstrom": 1.807, "share_of_its_oxygens_on_Si": 0.11, "share_of_its_oxygens_on_Hf": 0.78}, "Sn": {"effective_coordination_number": 4.71, "oxygen_bond_angstrom": 2.013, "share_of_its_oxygens_on_Si": 0.38, "share_of_its_oxygens_on_Hf": 0.5}}, "Si_O_Si_bridges": 40, "oxygens_on_one_Si": 16, "O_O_bonds": 0}, "structure_from_the_learned_potentials": {"cell_angstrom": [10.5, 10.5, 29.0], "elements": "O O O Si O O Si Si O O O O O O Si O O Si Si O O O Si O O Si Si Si Si O O O Si Si O O O O O O O O O Si O Si O O O O O O Si Si Si O Si O Si O Si O O Si O Si Si O O O O O O O Hf O O O Hf O O O Hf O O O O Hf Hf Hf O Hf Hf Hf O Hf Hf O Hf O Hf Hf O O O Hf Hf O O O O O Hf O O O Hf O O O Hf Hf O Hf O Hf Hf O O O O O O O O O Hf O O O O O O O Ge O O O O O O O O Sn Sn Sn O Sn O O Ge O O Sn Sn O O O", "tags": "001010111011001110000110000011110101011110001100110011000111111100001100212122211211121222112121112111212212211112122212222121111112221122221212111111111111111111111111", "positions_angstrom": [[1.993, 1.491, 8.73], [4.124, 2.274, 7.333], [1.23, 5.102, 14.204], [9.264, 4.665, 5.809], [8.137, 9.674, 10.324], [5.684, 2.677, 5.302], [4.591, 9.995, 9.365], [4.146, 2.25, 10.83], [8.479, 1.629, 9.743], [8.797, 4.752, 7.363], [8.508, 2.672, 12.066], [0.712, 5.559, 9.165], [2.145, 7.383, 7.793], [10.11, 0.345, 8.485], [6.109, 4.499, 10.849], [10.248, 2.882, 13.825], [4.786, 0.939, 10.074], [0.971, 0.713, 7.723], [4.201, 2.12, 5.727], [4.209, 0.537, 5.365], [8.827, 8.846, 5.818], [3.052, 1.806, 11.95], [8.596, 0.14, 9.086], [0.707, 1.694, 6.44], [6.186, 9.282, 5.798], [2.077, 8.446, 6.56], [9.853, 7.606, 6.128], [4.667, 9.713, 6.186], [7.04, 8.467, 10.513], [3.562, 7.599, 11.665], [7.992, 3.844, 14.622], [6.535, 4.299, 9.247], [0.854, 7.152, 8.758], [9.526, 2.133, 10.93], [7.365, 2.613, 7.432], [5.385, 3.128, 11.394], [4.688, 10.034, 7.774], [3.162, 9.434, 9.823], [10.151, 5.489, 11.524], [1.151, 7.906, 10.159], [1.905, 9.393, 12.186], [10.065, 7.369, 7.755], [2.804, 2.816, 5.154], [7.881, 3.848, 8.35], [5.73, 8.914, 9.717], [9.189, 7.844, 14.714], [1.689, 9.894, 7.165], [1.978, 3.761, 7.431], [0.329, 3.125, 10.594], [5.073, 5.737, 11.089], [3.549, 8.567, 5.885], [7.71, 10.076, 7.822], [2.446, 8.537, 10.96], [10.349, 4.636, 10.175], [2.926, 2.761, 8.3], [8.186, 3.61, 5.136], [1.425, 3.113, 6.046], [6.329, 7.955, 11.963], [8.615, 2.679, 13.675], [7.26, 4.883, 11.933], [4.967, 6.965, 12.162], [10.331, 0.828, 11.454], [9.095, 7.772, 13.107], [0.661, 3.715, 14.829], [9.304, 6.249, 5.392], [7.235, 2.443, 5.81], [7.643, 9.903, 6.211], [7.726, 0.898, 5.52], [8.916, 4.11, 9.601], [3.497, 3.267, 9.706], [0.268, 4.088, 5.475], [0.856, 7.983, 5.577], [8.326, 4.851, 23.812], [9.933, 1.625, 16.213], [1.782, 3.098, 23.436], [0.731, 0.236, 14.226], [8.324, 1.352, 23.808], [0.31, 10.099, 22.05], [9.697, 8.348, 22.337], [7.266, 3.647, 17.87], [10.499, 4.452, 16.217], [0.308, 3.1, 22.049], [8.074, 4.868, 16.292], [1.535, 10.166, 17.215], [9.596, 4.86, 20.218], [3.033, 10.106, 21.853], [4.29, 8.363, 20.062], [1.783, 10.099, 23.438], [1.783, 6.598, 23.432], [7.033, 6.599, 23.44], [6.108, 5.506, 16.541], [2.966, 3.149, 19.738], [4.449, 8.351, 22.334], [2.768, 10.033, 19.676], [3.077, 8.351, 23.804], [8.215, 10.198, 19.75], [8.339, 6.502, 19.745], [9.082, 8.35, 20.134], [7.03, 3.098, 23.436], [1.487, 6.279, 17.841], [8.279, 3.106, 19.711], [0.299, 4.7, 18.433], [0.634, 1.35, 23.864], [7.041, 4.818, 20.084], [3.077, 4.848, 23.802], [9.696, 1.349, 22.337], [8.364, 0.471, 15.96], [5.886, 8.353, 23.864], [5.559, 3.098, 22.046], [1.67, 1.255, 19.455], [9.388, 1.306, 20.306], [4.246, 1.912, 16.476], [5.44, 1.352, 18.497], [3.035, 6.601, 21.848], [4.625, 3.236, 18.522], [5.561, 6.601, 22.05], [4.444, 1.348, 22.336], [0.636, 4.852, 23.862], [9.911, 2.918, 18.502], [8.284, 10.1, 21.853], [7.032, 10.099, 23.436], [9.695, 4.85, 22.337], [8.327, 8.349, 23.81], [5.701, 5.007, 18.627], [0.636, 8.346, 23.863], [2.74, 6.629, 19.611], [1.432, 6.234, 15.807], [3.504, 10.102, 14.634], [5.393, 8.43, 16.622], [4.156, 1.312, 20.168], [6.402, 9.675, 19.003], [8.283, 6.599, 21.854], [0.311, 6.599, 22.042], [5.885, 4.849, 23.861], [6.971, 1.547, 19.691], [1.715, 4.797, 19.924], [4.448, 4.849, 22.332], [5.883, 1.349, 23.863], [3.03, 3.095, 21.849], [3.076, 1.351, 23.812], [4.206, 4.972, 20.177], [8.281, 3.103, 21.852], [4.114, 10.214, 18.077], [5.563, 10.1, 22.044], [3.089, 3.222, 16.381], [6.426, 0.646, 16.717], [8.536, 9.156, 15.335], [2.848, 7.63, 15.583], [4.98, 6.617, 13.759], [9.094, 5.816, 17.97], [6.604, 7.006, 18.878], [8.009, 1.297, 14.224], [4.241, 6.711, 18.134], [8.477, 6.385, 11.889], [1.709, 9.481, 15.339], [4.666, 6.653, 15.73], [8.56, 6.52, 15.343], [1.469, 0.757, 12.489], [7.908, 7.154, 10.152], [9.118, 10.464, 18.0], [5.374, 8.269, 18.55], [2.028, 3.285, 17.831], [0.313, 7.887, 15.219], [0.3, 1.154, 17.922], [4.707, 10.347, 16.088], [3.35, 4.98, 16.046], [1.931, 2.743, 15.167], [1.756, 8.367, 19.747]]}, "structure_after_r2SCAN": {"cell_angstrom": [10.5, 10.5, 29.0], "elements": "O O O Si O O Si Si O O O O O O Si O O Si Si O O O Si O O Si Si Si Si O O O Si Si O O O O O O O O O Si O Si O O O O O O Si Si Si O Si O Si O Si O O Si O Si Si O O O O O O O Hf O O O Hf O O O Hf O O O O Hf Hf Hf O Hf Hf Hf O Hf Hf O Hf O Hf Hf O O O Hf Hf O O O O O Hf O O O Hf O O O Hf Hf O Hf O Hf Hf O O O O O O O O O Hf O O O O O O O Ge O O O O O O O O Sn Sn Sn O Sn O O Ge O O Sn Sn O O O", "tags": "001010111011001110000110000011110101011110001100110011000111111100001100212122211211121222112121112111212212211112122212222121111112221122221212111111111111111111111111", "positions_angstrom": [[1.993, 1.491, 8.73], [4.124, 2.274, 7.333], [1.597, 4.987, 13.862], [9.264, 4.665, 5.809], [8.176, 9.658, 10.31], [5.684, 2.677, 5.302], [4.619, 9.994, 9.361], [4.18, 2.251, 10.812], [8.467, 1.617, 9.693], [8.797, 4.752, 7.363], [8.685, 2.745, 11.935], [0.734, 5.558, 9.127], [2.145, 7.383, 7.793], [10.11, 0.345, 8.485], [6.134, 4.502, 10.835], [10.639, 2.729, 13.533], [4.829, 0.936, 10.071], [0.971, 0.713, 7.723], [4.201, 2.12, 5.727], [4.209, 0.537, 5.365], [8.827, 8.846, 5.818], [3.084, 1.808, 11.93], [8.603, 0.122, 9.066], [0.707, 1.694, 6.44], [6.186, 9.282, 5.798], [2.077, 8.446, 6.56], [9.853, 7.606, 6.128], [4.667, 9.713, 6.186], [7.079, 8.456, 10.46], [3.596, 7.593, 11.671], [8.37, 3.626, 14.501], [6.561, 4.299, 9.245], [0.854, 7.152, 8.758], [9.614, 2.12, 10.77], [7.365, 2.613, 7.432], [5.409, 3.141, 11.393], [4.688, 10.034, 7.774], [3.193, 9.43, 9.834], [10.21, 5.397, 11.495], [1.169, 7.899, 10.167], [1.951, 9.398, 12.196], [10.065, 7.369, 7.755], [2.804, 2.816, 5.154], [7.881, 3.848, 8.35], [5.765, 8.907, 9.676], [9.548, 7.756, 14.427], [1.689, 9.894, 7.165], [1.978, 3.761, 7.431], [0.431, 3.081, 10.414], [5.118, 5.765, 10.983], [3.549, 8.567, 5.885], [7.71, 10.076, 7.822], [2.474, 8.531, 10.96], [10.405, 4.596, 10.11], [2.926, 2.761, 8.3], [8.186, 3.61, 5.136], [1.425, 3.113, 6.046], [6.381, 7.974, 11.909], [8.969, 2.538, 13.487], [7.276, 4.907, 11.932], [5.037, 6.97, 12.076], [10.386, 0.803, 11.333], [9.275, 7.825, 12.839], [1.044, 3.619, 14.532], [9.304, 6.249, 5.392], [7.235, 2.443, 5.81], [7.643, 9.903, 6.211], [7.726, 0.898, 5.52], [8.949, 4.075, 9.584], [3.524, 3.264, 9.695], [0.268, 4.088, 5.475], [0.856, 7.983, 5.577], [8.772, 4.834, 23.486], [10.248, 1.682, 15.994], [2.228, 3.082, 23.11], [0.933, 0.166, 14.23], [8.77, 1.335, 23.482], [0.756, 10.083, 21.725], [10.142, 8.332, 22.011], [7.645, 3.556, 17.615], [10.926, 4.388, 15.914], [0.754, 3.084, 21.723], [8.453, 4.802, 16.041], [1.992, 10.159, 16.984], [10.046, 4.872, 19.898], [3.479, 10.09, 21.527], [4.734, 8.345, 19.7], [2.228, 10.083, 23.112], [2.228, 6.581, 23.106], [7.479, 6.582, 23.114], [6.529, 5.483, 16.284], [3.385, 3.093, 19.412], [4.894, 8.334, 22.008], [3.206, 10.022, 19.31], [3.522, 8.334, 23.478], [8.682, 10.168, 19.436], [8.772, 6.489, 19.426], [9.533, 8.323, 19.824], [7.475, 3.082, 23.111], [1.893, 6.243, 17.501], [8.72, 3.082, 19.408], [0.738, 4.686, 18.12], [1.08, 1.333, 23.538], [7.494, 4.81, 19.786], [3.523, 4.832, 23.476], [10.142, 1.333, 22.011], [8.815, 0.348, 15.705], [6.331, 8.336, 23.539], [6.004, 3.081, 21.72], [2.115, 1.254, 19.177], [9.851, 1.276, 19.98], [4.712, 1.92, 16.102], [5.928, 1.37, 18.18], [3.481, 6.584, 21.522], [5.025, 3.214, 18.201], [6.007, 6.584, 21.724], [4.89, 1.332, 22.011], [1.081, 4.835, 23.536], [10.359, 2.91, 18.237], [8.73, 10.083, 21.527], [7.478, 10.083, 23.11], [10.14, 4.833, 22.011], [8.773, 8.333, 23.484], [6.125, 4.97, 18.358], [1.082, 8.33, 23.537], [3.168, 6.599, 19.272], [1.797, 6.148, 15.441], [3.863, 10.065, 14.376], [5.79, 8.428, 16.343], [4.618, 1.289, 19.844], [6.871, 9.671, 18.687], [8.729, 6.583, 21.528], [0.757, 6.582, 21.717], [6.33, 4.832, 23.535], [7.434, 1.511, 19.406], [2.166, 4.764, 19.596], [4.893, 4.832, 22.006], [6.328, 1.332, 23.537], [3.476, 3.078, 21.523], [3.521, 1.334, 23.486], [4.652, 4.967, 19.864], [8.726, 3.086, 21.526], [4.57, 10.252, 17.75], [6.009, 10.084, 21.718], [3.499, 3.175, 16.043], [6.875, 0.615, 16.393], [8.906, 8.972, 15.224], [3.183, 7.608, 15.389], [5.148, 6.542, 13.637], [9.489, 5.765, 17.646], [7.019, 6.991, 18.597], [8.466, 1.091, 13.936], [4.659, 6.642, 17.786], [8.555, 6.349, 11.783], [2.102, 9.388, 15.102], [4.999, 6.621, 15.594], [8.996, 6.332, 14.919], [1.478, 0.79, 12.442], [7.93, 7.134, 10.076], [9.621, 10.391, 17.705], [5.843, 8.284, 18.231], [2.442, 3.208, 17.505], [0.687, 7.788, 14.85], [0.743, 1.165, 17.619], [5.12, 10.37, 15.772], [3.712, 4.928, 15.724], [2.313, 2.654, 14.872], [2.213, 8.339, 19.415]]}, "run_times": ["melt and quench of 2 cells with the learned potential PET-MAD, 64 runs (168 atoms): 3,478 to 8,667 s each on 4 vCPUs (AMD EPYC).", "r²SCAN relaxation, 128 runs (168 atoms): 98 to 833 s each on 16 vCPUs (AMD EPYC, Intel Xeon).", "HSE06 single point, 4 runs (168 atoms): 520 to 907 s each on 16 vCPUs (AMD EPYC, Intel Xeon)."]}